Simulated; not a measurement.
{"title": "First ligand exchange, on hydroxylated α-Al₂O₃(0001), with 15.3 bridging OH per nm²: LaCp₃ binds at O–H and loses Cp as CpH", "sort": "first ligand exchange", "process": "Steps of this sort occur in a precursor's half-cycle of atomic layer deposition. These molecules and this surface are one of many combinations that were calculated for comparison, and need not be a working process.", "equation": "O–H* + LaCp₃ → O–La(C₅H₅)₂* + CpH", "notation": "A star marks what is bound to the surface. Cp is cyclopentadienyl.", "surface": "hydroxylated α-Al₂O₃(0001), with 15.3 bridging OH per nm²", "molecules": ["LaCp₃, tris(cyclopentadienyl)lanthanum", "CpH, cyclopentadiene"], "series": [{"series": "on several surfaces: LaCp₃ binds at X–H and loses Cp as CpH", "what_changes": "the surface", "here": "hydroxylated α-Al₂O₃(0001), with 15.3 bridging OH per nm²"}, {"series": "on hydroxylated α-Al₂O₃(0001), with 15.3 bridging OH per nm²: M(C₅H₅)₃ binds at O–H and loses Cp as CpH", "what_changes": "the central atom M", "here": "La"}, {"series": "on hydroxylated α-Al₂O₃(0001), with 15.3 bridging OH per nm²: LaL₃ binds at O–H and loses L as HL", "what_changes": "the ligand L", "here": "Cp"}], "method": {"slab": "The slab was cut from the bulk crystal, with 4 Al–O₃–Al layers, of which the lowest is held. Each outer Al was replaced by three H. Its back is bare and relaxed. The cell has r²SCAN+rVV10's own lattice constants. For this record DFT relaxed all but the 35 held atoms of the slab's 154 (Al₄₉H₂₁O₈₄), in a periodic cell of 12.58 by 12.58 Å at 120° (1.37 nm²) that is 25 Å high. Any DFT that went into making the slab beforehand, as for its lattice constants, was done in our DFT code, another plane-wave PAW code.", "dft": "Plane-wave PAW DFT in VASP 6.6.1, with a cutoff of 500 eV, the Γ point alone, Gaussian smearing of 0.01 eV and a dipole correction. Each gas is one molecule in a box, at the same cutoff. The PAW datasets are VASP's Al, C_GW_new, H_GW, La_GW and O_GW_new, whose projectors are applied in real space on slabs. Structures were converged on r²SCAN+rVV10's own forces, to 0.03 eV/Å unless a doubt says otherwise, by our optimiser, in which a learned potential only chooses the next point. Each energy is then a single point from a fresh start, with its total moment held at a whole number. Where a closed shell on a slab had orbitals that polarise easily, or a narrow gap, a start with opposed moments was tried too, and a triplet if that won, if the gap was narrow or, in r²SCAN+rVV10, if one atom had filled and empty levels close together. A molecule with a small gap was tried at other total moments. Other methods began from r²SCAN+rVV10's moments, and on a slab kept an open shell's total. The lowest state is given, and that search can miss a lower one. The values in HSE06-D3(BJ), rev-vdW-DF2 and RPBE are such single points on r²SCAN+rVV10's structures, and not those methods' own minima or saddles. RPBE has no dispersion term, so can put a state that dispersion binds, as it does a large adsorbed molecule, far too high. Short launches in RPBE start each run, seed its spins, and print the charges of r²SCAN+rVV10's orbitals, which they then hold still. Their energies and forces, of which VASP can warn, aren't used.", "search": "Paths were searched with the potential PET-MAD (PET-MAD-S 1.6, learned from r²SCAN without spin), with D3(BJ) added. From 28 choices of reacting atoms it relaxed 224 poses with the bonds half made, tried to climb from 32 of them to saddles, and drove the bonds from 20 other starts, and found 41 paths, repeats included. The choices were of these sorts: at an OH bonded to two Al, with that group's own hydrogen; at an OH bonded to two Al, with the proton of a neighbour, an OH bonded to two Al; at an OH bonded to two Al, with that group's own hydrogen, from a start that also touches an OH bonded to two Al. A second learned potential made 192 further searches for saddles and relaxed 200 poses of the adsorbed gas. The path that is given began as the second potential's proposal. 10 of the lowest paths were then tried in DFT. The record gives one that runs downhill from the gas if there is one, and otherwise the lowest, preferring those without side reactions. Each saddle has a negative curvature in DFT, and was followed down on both sides. A lower path, or another reaction altogether, may exist. Any barrier between the gas and the path's start wasn't searched for in DFT.", "zero_point_terms": "They are harmonic, from the vibrations of 18 atoms at and around the reacting bonds, with all the others held. Each is for r²SCAN+rVV10's own states, and needn't suit a method whose value is between others. None is given for a value whose free molecule isn't wholly among those atoms. DFT's are from central differences of 0.03 Å, which soften the turning of an X–H, so that a free H₂'s or HF's reads up to about 200i cm⁻¹. "}, "known_errors": ["This sort of step missed our check against measurements. Against 4 measured apparent activation energies, of silanes with silica's OH and of water with Al–CH₃, with zero-point terms added, r²SCAN+rVV10 was off by 0.27 eV on average (31% of their mean size), and too low in 2. On the same structures the error was 0.26 eV (30%) in HSE06-D3(BJ), 0.28 eV (33%) in rev-vdW-DF2, 0.48 eV (56%) in RPBE. Of 5 differences over 0.3 eV between those cases, r²SCAN+rVV10 had the right sign in 3, and was off by 0.45 eV (55%) on average. One reference was measured in supercritical CO₂, and one is our slope through two measured rates. No barrier of a metal precursor, or on a nitride, was checked. As a rough test of energies, one molecule's ligand exchanges in r²SCAN+rVV10 released this share of a whole cycle's measured heat, which includes the film's condensation: 72% for Al₂O₃. These checks, and any counts of repeated searches, are from calculations in our DFT code, another code. On our DFT code's structures for 81 cases, VASP's barriers and energies differed from that code's by a mean 0.016 eV in r²SCAN+rVV10 (1.4% of their mean size), by 0.009 eV or less in HSE06-D3(BJ) and RPBE (under 1%), and by 0.031 eV in rev-vdW-DF2 (3%). In the 38 quickest of 64 cases that were repeated whole, r²SCAN+rVV10's values differed by a median 0.013 eV (1%). But three of those searches ended with another path or site, and had values up to fourfold, or 1.5 eV, apart.", "In 97 random steps of this kind, searched with one potential, a second search with twice the tries found a path more than 0.1 eV lower, or one with no barrier, in 16, where barriers averaged 0.9 eV. Three slower ones hadn't ended, and neither search can find a mechanism that wasn't among its routes.", "In our DFT code, a finer k-mesh moved barriers and reaction energies by under 0.01 eV on average (under 1%), and by 0.17 eV at most.", "Energies are electronic ones, extrapolated to no smearing, with no zero-point, thermal or entropy terms and no spin–orbit coupling. They hold for this slab and coverage, and the slab's size wasn't varied for this case."], "reacting_bonds": {"site_and_mechanism": "at an OH bonded to two Al, with the proton of a neighbour, an OH bonded to two Al", "bonds_to_form": ["H141–C166", "La155–O114"], "bonds_to_break": ["O121–H141"], "bonds_free_to_break_or_stay": ["La155–C166", "La155–C167", "La155–C168", "La155–C169", "La155–C170"]}, "outcome": "One saddle was found on the path.", "values": [{"quantity": "barrier", "definition": "The energy of the saddle less that of the adsorbed complex. The path itself starts 0.38 eV above the latter, and no barrier between those two was calculated.", "eV": {"r²SCAN+rVV10": 1.39, "HSE06-D3(BJ)": 1.55, "rev-vdW-DF2": 1.33, "RPBE": 1.32}, "agreement": "The slab's 3 methods with dispersion span 0.22 eV, or 16% of r²SCAN+rVV10's value.", "zero_point_term_to_add_eV": {"r²SCAN+rVV10": -0.14}}, {"quantity": "saddle's energy from the gas", "definition": "The energy of the saddle less that of the reactants apart. It's negative where the saddle lies below the gas's level.", "eV": {"r²SCAN+rVV10": -0.08, "HSE06-D3(BJ)": -0.2, "rev-vdW-DF2": 0.04, "RPBE": 2.31}, "agreement": "The slab's 3 methods with dispersion disagree on the sign, and span 0.24 eV. RPBE, without dispersion, has the opposite sign to r²SCAN+rVV10."}, {"quantity": "reverse barrier", "definition": "The energy of the saddle less that of the path's end.", "eV": {"r²SCAN+rVV10": 1.01, "HSE06-D3(BJ)": 1.17, "rev-vdW-DF2": 1.02, "RPBE": 1.35}, "agreement": "The slab's 3 methods with dispersion span 0.16 eV, or 16% of r²SCAN+rVV10's value.", "zero_point_term_to_add_eV": {"r²SCAN+rVV10": -0.13}}, {"quantity": "largest rise", "definition": "Each method's own largest rise from one state to a later one, between the reactants and the products, among the states that it calculated. In r²SCAN+rVV10 it's from the adsorbed complex to the saddle.", "eV": {"r²SCAN+rVV10": 1.39, "HSE06-D3(BJ)": 1.55, "rev-vdW-DF2": 1.33, "RPBE": 2.31}, "agreement": "The slab's 3 methods with dispersion span 0.22 eV, or 16% of r²SCAN+rVV10's value.", "zero_point_term_to_add_eV": {"r²SCAN+rVV10": -0.14}}, {"quantity": "adsorption energy", "definition": "The energy of the adsorbed complex less that of the reactants apart. It's negative where the gas binds, before it reacts. In that state a ligand has slipped on its centre (La155–C166, La155–C168, La155–C169 and La155–C170 parted). Only places near the reacting sites were searched.", "eV": {"r²SCAN+rVV10": -1.47, "HSE06-D3(BJ)": -1.75, "rev-vdW-DF2": -1.28, "RPBE": 1.0}, "agreement": "The slab's 3 methods with dispersion agree on the sign, and span 0.47 eV, or 32% of r²SCAN+rVV10's value. RPBE, without dispersion, has the opposite sign to r²SCAN+rVV10."}, {"quantity": "reaction energy", "definition": "The energy of the products apart less that of the reactants apart. It's negative where the step releases energy. The surface after was relaxed from this path's end, and may not be in its lowest form.", "eV": {"r²SCAN+rVV10": -0.64, "HSE06-D3(BJ)": -0.91, "rev-vdW-DF2": -0.6, "RPBE": 0.46}, "agreement": "The slab's 3 methods with dispersion agree on the sign, and span 0.31 eV, or 48% of r²SCAN+rVV10's value. RPBE, without dispersion, has the opposite sign to r²SCAN+rVV10."}, {"quantity": "reaction energy before anything leaves", "definition": "The energy of the path's end less that of the reactants apart.", "eV": {"r²SCAN+rVV10": -1.09, "HSE06-D3(BJ)": -1.38, "rev-vdW-DF2": -0.98, "RPBE": 0.96}, "agreement": "The slab's 3 methods with dispersion agree on the sign, and span 0.40 eV, or 37% of r²SCAN+rVV10's value. RPBE, without dispersion, has the opposite sign to r²SCAN+rVV10."}, {"quantity": "desorption energy of what leaves", "definition": "The energy of the products apart less that of the path's end. It includes the surface's relaxation afterwards, and no barrier to it was searched for.", "eV": {"r²SCAN+rVV10": 0.45, "HSE06-D3(BJ)": 0.47, "rev-vdW-DF2": 0.37, "RPBE": -0.5}, "agreement": "The slab's 3 methods with dispersion agree on the sign, and span 0.10 eV, or 22% of r²SCAN+rVV10's value. RPBE, without dispersion, has the opposite sign to r²SCAN+rVV10.", "zero_point_term_to_add_eV": {"r²SCAN+rVV10": -0.04}}], "rate_constants": {"about": "log₁₀ of rates in s⁻¹ over one saddle at one site, by harmonic transition-state theory. Each takes its method's energies, and r²SCAN+rVV10's quantum vibrations of the atoms that the zero-point terms cover, with those under 50 cm⁻¹ raised to that. The spread is that of the methods with dispersion. It isn't the whole error, since tunnelling, other paths, anharmonic motion and the other atoms' entropy are left out. None is given where a barrier is too low for the theory, or from a molecule that the method binds by under 3kT. They haven't been checked against measurements, and aren't rates of growth or etching.", "tables": [{"of": "From the adsorbed complex over the saddle. The molecule can desorb instead, so this doesn't rank gases by how readily they react.", "rates": [{"celsius": 100, "log10_per_second": {"r²SCAN+rVV10": -4.1, "HSE06-D3(BJ)": -6.2, "rev-vdW-DF2": -3.2, "RPBE": null}, "spread_in_decades": 3.0}, {"celsius": 200, "log10_per_second": {"r²SCAN+rVV10": -0.4, "HSE06-D3(BJ)": -2.1, "rev-vdW-DF2": 0.3, "RPBE": null}, "spread_in_decades": 2.4}, {"celsius": 300, "log10_per_second": {"r²SCAN+rVV10": 1.9, "HSE06-D3(BJ)": 0.6, "rev-vdW-DF2": 2.5, "RPBE": null}, "spread_in_decades": 1.9}, {"celsius": 400, "log10_per_second": {"r²SCAN+rVV10": 3.6, "HSE06-D3(BJ)": 2.4, "rev-vdW-DF2": 4.1, "RPBE": null}, "spread_in_decades": 1.7}]}, {"of": "Backwards from the path's end over the saddle. The molecule can desorb instead, so this doesn't rank gases by how readily they react.", "rates": [{"celsius": 100, "log10_per_second": {"r²SCAN+rVV10": 0.2, "HSE06-D3(BJ)": -1.9, "rev-vdW-DF2": 0.1, "RPBE": null}, "spread_in_decades": 2.1}, {"celsius": 200, "log10_per_second": {"r²SCAN+rVV10": 2.8, "HSE06-D3(BJ)": 1.1, "rev-vdW-DF2": 2.7, "RPBE": null}, "spread_in_decades": 1.7}, {"celsius": 300, "log10_per_second": {"r²SCAN+rVV10": 4.4, "HSE06-D3(BJ)": 3.0, "rev-vdW-DF2": 4.4, "RPBE": null}, "spread_in_decades": 1.4}, {"celsius": 400, "log10_per_second": {"r²SCAN+rVV10": 5.6, "HSE06-D3(BJ)": 4.4, "rev-vdW-DF2": 5.6, "RPBE": null}, "spread_in_decades": 1.2}]}]}, "notes": ["A separate search over sites and conformers found no product of this equation alone that lies more than 0.05 eV below this path's.", "HSE06-D3(BJ)'s exact exchange is on VASP's coarser grid (PRECFOCK = Fast). "], "states": {"about": "All of these are r²SCAN+rVV10's, unless a key names another method. An atom's number is its place in the cell, and a bonded neighbour is any atom within about 1.3 times the sum of the covalent radii, which at a saddle can be a mere contact. Energies count from the surface before the step, with any arriving gas far away. An imaginary wavenumber is from DFT's curvature along a direction that the optimiser's model gave, so its size is roughly a lower limit. Stiff vibrations are the harmonic ones above 1300 cm⁻¹, of the atoms around the reacting bonds alone. A slab's gap and edges are those of the whole thin slab at its k-points, surface states and underside included, so they aren't the material's own. Where a molecule has no bound empty level, its LUMO is a state of its box. The dipole is the whole cell's, and is positive where its positive end is on top. Bader's charges are from VASP's smooth valence density, in basins that critic2 found, and in tests lay up to 0.23 e from those of our DFT code (about 6% of Si's, and 10% of H's). Bader's charges are left out where their basins were doubtful, and on a slab with covalent bonds between like atoms, where their signs can mislead. Hirshfeld's are on another scale, and are usually several times smaller. ", "in_order": [{"state": "the surface before the step", "is": "a minimum", "lengths_Å": {"O121–H141": 0.96}, "stiff_vibrations_per_cm": [3807, 3870], "bonded_neighbours_Å": {"O114": "H135 0.96, Al110 1.83, Al100 1.94", "O121": "H141 0.96, Al107 1.82, Al100 1.93", "H141": "O121 0.96"}, "bader_charges_e": {"O114": -1.45, "O121": -1.47, "H141": 0.63}, "hirshfeld_charges_e": {"O114": -0.26, "O121": -0.26, "H141": 0.16}, "gap_eV": {"r²SCAN+rVV10": 4.97, "HSE06-D3(BJ)": 5.65}, "band_edges_from_the_vacuum_eV": {"r²SCAN+rVV10": {"highest_filled": -5.57, "lowest_empty": -0.6}, "HSE06-D3(BJ)": {"highest_filled": -6.32, "lowest_empty": -0.67}}, "dipole_e_Å": 0.85}, {"state": "the arriving gas", "is": "a molecule of LaC₁₅H₁₅", "lengths_Å": {"La155–C166": 2.82, "La155–C167": 2.82, "La155–C168": 2.84, "La155–C169": 2.83, "La155–C170": 2.82}, "bonded_neighbours_Å": {"La155": "15 C at 2.81 to 2.85", "C166": "H171 1.08, C170 1.41, C167 1.42, La155 2.82", "C167": "H172 1.08, C168 1.41, C166 1.42, La155 2.82", "C168": "H173 1.08, C167 1.41, C169 1.41, La155 2.84", "C169": "H174 1.08, C168 1.41, C170 1.42, La155 2.83", "C170": "H175 1.08, C166 1.41, C169 1.42, La155 2.82"}, "homo_lumo_gap_eV": {"r²SCAN+rVV10": 3.19, "HSE06-D3(BJ)": 3.77}}, {"state": "the adsorbed complex", "is": "a minimum off the path, the lowest that was found with the gas whole, which may lie at another site", "energy_eV": -1.47, "lengths_Å": {"La155–C166": 3.82, "La155–C167": 2.97, "La155–C168": 3.91, "La155–C169": 4.98, "La155–C170": 4.93, "La155–O128": 2.67, "La155–O114": 2.69}, "bonded_neighbours_Å": {"O114": "H135 0.98, Al110 1.85, Al100 1.95, La155 2.69", "O128": "H151 0.98, Al109 1.86, Al100 1.99, La155 2.67", "La155": "H172 2.56, O128 2.67, O114 2.69, O121 2.70, 11 C at 2.86 to 2.97", "C166": "H171 1.08, C170 1.40, C167 1.42", "C167": "H172 1.09, C168 1.42, C166 1.42, La155 2.97", "C168": "H173 1.08, C169 1.40, C167 1.42", "C169": "H174 1.09, C168 1.40, C170 1.42", "C170": "H175 1.09, C166 1.40, C169 1.42"}, "gap_eV": {"r²SCAN+rVV10": 3.29, "HSE06-D3(BJ)": 4.07}, "dipole_e_Å": -0.27, "other_bonds_since_the_reactants": "O121–La155, O128–La155 and La155–H172 formed"}, {"state": "the path's start", "is": "a minimum", "energy_eV": -1.09, "lengths_Å": {"H141–C166": 2.56, "La155–O114": 3.22, "O121–H141": 0.96, "La155–C166": 2.94, "La155–C167": 2.92, "La155–C168": 2.88, "La155–C169": 2.87, "La155–C170": 2.89}}, {"state": "the saddle", "is": "a saddle", "energy_eV": -0.08, "lengths_Å": {"H141–C166": 1.35, "La155–O114": 2.57, "O121–H141": 1.36, "La155–C166": 3.29, "La155–C167": 2.83, "La155–C168": 3.34, "La155–C169": 4.05, "La155–C170": 4.04}, "angles_deg": {"O121–H141–C166": 175, "La155–C166–H141": 59, "C166–La155–O114": 104, "C167–La155–O114": 128, "C168–La155–O114": 142, "C169–La155–O114": 125, "C170–La155–O114": 108}, "imaginary_wavenumber_per_cm": 1091, "bonded_neighbours_Å": {"O114": "H135 0.97, Al110 1.83, Al100 2.01, La155 2.57", "O121": "Al107 1.80, Al100 1.87", "H141": "C166 1.35", "La155": "O114 2.57, O128 2.70, 11 C at 2.83 to 2.95", "C166": "H171 1.09, H141 1.35, C170 1.46, C167 1.46", "C167": "H172 1.09, C168 1.38, C166 1.46, La155 2.83", "C168": "H173 1.08, C167 1.38, C169 1.43", "C169": "H174 1.08, C170 1.37, C168 1.43", "C170": "H175 1.09, C169 1.37, C166 1.46"}, "gap_eV": {"r²SCAN+rVV10": 3.49, "HSE06-D3(BJ)": 4.31}, "dipole_e_Å": 0.05, "other_bonds_since_the_reactants": "O128–La155 formed"}, {"state": "the path's end", "is": "a minimum", "energy_eV": -1.09, "lengths_Å": {"H141–C166": 1.1, "La155–O114": 2.63, "O121–H141": 4.09, "La155–C166": 4.5, "La155–C167": 3.55, "La155–C168": 3.96, "La155–C169": 5.0, "La155–C170": 5.27}, "bonded_neighbours_Å": {"O114": "H135 0.97, Al110 1.84, Al100 2.06, La155 2.63", "O121": "Al107 1.79, Al100 1.87, La155 2.35", "H141": "C166 1.10", "La155": "O121 2.35, O114 2.63, O128 2.67, 10 C at 2.86 to 3.00", "C166": "H141 1.10, H171 1.10, C170 1.49, C167 1.50", "C167": "H172 1.08, C168 1.35, C166 1.50", "C168": "H173 1.08, C167 1.35, C169 1.46", "C169": "H174 1.08, C170 1.35, C168 1.46", "C170": "H175 1.08, C169 1.35, C166 1.49"}, "gap_eV": {"r²SCAN+rVV10": 2.82, "HSE06-D3(BJ)": 3.6}, "dipole_e_Å": 0.06, "other_bonds_since_the_reactants": "O121–La155 and O128–La155 formed"}, {"state": "the surface after the step", "is": "a minimum", "lengths_Å": {"La155–O114": 2.67}, "stiff_vibrations_per_cm": [3598], "bonded_neighbours_Å": {"O114": "H135 0.97, Al110 1.84, Al100 2.06, La155 2.67", "O121": "Al107 1.78, Al100 1.87, La155 2.30", "La155": "O121 2.30, O128 2.61, O114 2.67, 10 C at 2.86 to 2.99"}, "gap_eV": {"r²SCAN+rVV10": 3.4, "HSE06-D3(BJ)": 3.98}, "band_edges_from_the_vacuum_eV": {"r²SCAN+rVV10": {"highest_filled": -5.1, "lowest_empty": -1.7}, "HSE06-D3(BJ)": {"highest_filled": -5.48, "lowest_empty": -1.5}}, "dipole_e_Å": -0.04, "other_bonds_since_the_reactants": "O121–La155 and O128–La155 formed"}, {"state": "the leaving gas", "is": "a molecule of C₅H₆", "lengths_Å": {"H141–C166": 1.1}, "bonded_neighbours_Å": {"H141": "C166 1.10", "C166": "H171 1.10, H141 1.10, C167 1.50, C170 1.50", "C167": "H172 1.08, C168 1.35, C166 1.50", "C168": "H173 1.08, C167 1.35, C169 1.46", "C169": "H174 1.08, C170 1.35, C168 1.46", "C170": "H175 1.08, C169 1.35, C166 1.50"}, "hirshfeld_charges_e": {"H141": 0.06, "C166": -0.07, "C167": -0.05, "C168": -0.06, "C169": -0.06, "C170": -0.05}, "homo_lumo_gap_eV": {"r²SCAN+rVV10": 4.14, "HSE06-D3(BJ)": 4.99}}]}, "structures": {"about": "Positions in Å of the reacting groups and the atoms that hold them, with the vacuum along +z. The slab is periodic in its plane, so two bonded atoms may be printed a cell apart. The minima and saddles are r²SCAN+rVV10's.", "the path's start": "Al100 1.80 5.23 11.45; Al107 -0.90 4.69 11.74; Al110 2.73 7.82 11.71; O114 1.70 6.70 12.69; O121 0.63 4.39 12.67; O128 3.19 4.65 12.67; H135 0.88 7.17 12.89; H141 1.00 3.57 13.00; La155 2.15 5.41 15.61; C156 4.56 6.89 16.32; C157 5.04 6.06 15.29; C158 5.01 4.73 15.75; C159 4.55 4.74 17.08; C160 4.24 6.07 17.43; H161 4.49 7.97 16.28; H162 5.44 6.39 14.34; H163 5.36 3.84 15.23; H164 4.47 3.88 17.73; H165 3.86 6.41 18.38; C166 1.04 2.70 15.41; C167 2.15 2.57 16.26; C168 1.85 3.24 17.47; C169 0.56 3.78 17.35; C170 0.06 3.47 16.07; H171 0.90 2.21 14.45; H172 3.07 2.02 16.05; H173 2.47 3.29 18.35; H174 0.04 4.34 18.12; H175 -0.91 3.75 15.68; C176 0.81 7.13 17.52; C177 1.64 8.01 16.79; C178 1.14 8.09 15.47; C179 -0.02 7.28 15.40; C180 -0.23 6.70 16.67; H181 0.93 6.86 18.56; H182 2.50 8.52 17.18; H183 1.60 8.64 14.66; H184 -0.65 7.08 14.54; H185 -1.04 6.04 16.93", "the saddle": "Al100 1.76 5.18 11.48; Al107 -0.86 4.68 11.79; Al110 2.74 7.82 11.69; O114 1.67 6.75 12.73; O121 0.64 4.36 12.73; O128 3.22 4.68 12.70; H135 0.87 7.28 12.83; H141 0.63 3.64 13.88; La155 2.24 5.71 15.00; C156 4.52 6.94 16.27; C157 5.13 6.17 15.26; C158 4.98 4.81 15.62; C159 4.31 4.75 16.86; C160 4.02 6.07 17.26; H161 4.49 8.03 16.30; H162 5.67 6.55 14.41; H163 5.38 3.95 15.09; H164 4.09 3.85 17.42; H165 3.52 6.35 18.17; C166 0.65 2.83 14.95; C167 1.76 3.06 15.87; C168 1.26 3.32 17.13; C169 -0.17 3.20 17.08; C170 -0.53 2.88 15.80; H171 0.73 1.96 14.31; H172 2.81 2.93 15.62; H173 1.83 3.55 18.01; H174 -0.84 3.37 17.92; H175 -1.56 2.72 15.46; C176 0.80 6.70 17.29; C177 1.50 7.82 16.80; C178 0.95 8.17 15.55; C179 -0.12 7.28 15.29; C180 -0.21 6.38 16.35; H181 0.98 6.19 18.23; H182 2.32 8.33 17.29; H183 1.33 8.96 14.90; H184 -0.77 7.26 14.43; H185 -0.92 5.57 16.44", "the path's end": "Al100 1.74 5.17 11.42; Al107 -0.87 4.68 11.76; Al110 2.74 7.79 11.73; O114 1.63 6.73 12.75; O121 0.62 4.33 12.67; O128 3.16 4.68 12.63; H135 0.85 7.31 12.81; H141 -1.38 1.99 15.37; La155 1.55 5.01 14.73; C156 3.79 6.42 16.03; C157 4.37 5.40 15.25; C158 4.05 4.16 15.85; C159 3.29 4.43 17.02; C160 3.14 5.83 17.13; H161 3.87 7.49 15.85; H162 4.95 5.55 14.36; H163 4.37 3.18 15.52; H164 2.90 3.70 17.72; H165 2.62 6.35 17.92; C166 -0.66 1.20 15.62; C167 0.75 1.61 15.38; C168 1.44 1.48 16.54; C169 0.55 1.03 17.59; C170 -0.69 0.86 17.08; H171 -0.95 0.35 14.98; H172 1.13 1.90 14.41; H173 2.50 1.68 16.67; H174 0.84 0.85 18.62; H175 -1.57 0.53 17.61; C176 0.08 5.46 17.22; C177 0.12 6.70 16.56; C178 -0.71 6.62 15.43; C179 -1.27 5.32 15.38; C180 -0.77 4.60 16.50; H181 0.61 5.19 18.13; H182 0.68 7.57 16.88; H183 -0.91 7.42 14.73; H184 -1.96 4.96 14.63; H185 -1.03 3.59 16.78"}, "run_times": ["search for the step's paths with the learned potential PET-MAD and D3(BJ) (185 atoms): 9,514 s on 16 vCPUs (AMD EPYC).", "first guesses at the step's saddles with the learned potential PET-MAD and D3(BJ) (185 atoms): 743 s on 16 vCPUs (AMD EPYC).", "searches for saddles and their ends with a learned potential, and not DFT, 3 runs (185 atoms): 65 to 173 s each on one shared H100.", "turning groups about their bonds, with no energies: 5 s on 4 vCPUs (AMD EPYC).", "relaxations with a learned potential, and not DFT, 2 runs (174 to 185 atoms): 47 to 55 s each on one shared H100.", "checks of the proposed structures with the learned potential PET-MAD and D3(BJ), 2 runs (185 atoms): 131 to 357 s each on 8 vCPUs (AMD EPYC).", "r²SCAN+rVV10 relaxation in VASP, with the learned potential PET-MAD choosing the steps, 11 runs (154 to 185 atoms): 407 to 1,721 s each on 32 vCPUs (AMD EPYC, Intel Xeon).", "r²SCAN+rVV10 single point in VASP, after a rough start in RPBE, 14 runs (154 to 185 atoms): 322 to 1,669 s each on 32 vCPUs (AMD EPYC, Intel Xeon).", "r²SCAN+rVV10 relaxation of a molecule in VASP, with the learned potential PET-MAD choosing the steps, 3 runs (11 to 31 atoms): 143 to 3,383 s each on 8 vCPUs (AMD EPYC).", "r²SCAN+rVV10 single point of a molecule in VASP, after a rough start in RPBE, 3 runs (11 to 31 atoms): 130 to 717 s each on 8 vCPUs (AMD EPYC).", "r²SCAN+rVV10 search for saddles and their ends in VASP, with the learned potential PET-MAD choosing the steps (185 atoms): 22,245 s on 32 vCPUs (AMD EPYC).", "search for the lowest product with the learned potential PET-MAD and D3(BJ) (185 atoms): 1,467 s on 16 vCPUs (AMD EPYC).", "rev-vdW-DF2 single point of a molecule in VASP, after a rough start in RPBE, 2 runs (11 to 31 atoms): 149 to 1,277 s each on 8 vCPUs (AMD EPYC).", "RPBE single point of a molecule in VASP, after a rough start in RPBE, 2 runs (11 to 31 atoms): 100 to 498 s each on 8 vCPUs (AMD EPYC).", "HSE06-D3(BJ) single point of a molecule in VASP, after a rough start in RPBE, 2 runs (11 to 31 atoms): 40 to 2,410 s each on 8 vCPUs (AMD EPYC).", "rev-vdW-DF2 single point in VASP, after a rough start in RPBE, 5 runs (154 to 185 atoms): 347 to 1,919 s each on 16 vCPUs (AMD EPYC).", "RPBE single point in VASP, after a rough start in RPBE, 5 runs (154 to 185 atoms): 199 to 1,467 s each on 16 vCPUs (AMD EPYC, Intel Xeon).", "HSE06-D3(BJ) single point in VASP, after a rough start in RPBE, 5 runs (154 to 185 atoms): 907 to 1,627 s each on 32 vCPUs (AMD EPYC, Intel Xeon).", "r²SCAN+rVV10 force constants by finite differences in VASP, 5 runs (154 to 185 atoms): 3,242 to 12,743 s each on 32 vCPUs (AMD EPYC, Intel Xeon).", "r²SCAN+rVV10 force constants by finite differences in VASP, 2 runs (11 to 31 atoms): 3,157 to 7,269 s each on 8 vCPUs (AMD EPYC)."]}